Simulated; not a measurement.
{"formula": "Ba2PN3", "space_group": "Cmcm", "property": "refractive index and optical absorption", "method": {"name": "r²SCAN by independent particles, moved to HSE06's gap, without excitons, local fields, phonons or spin–orbit coupling", "program": "dft", "known_error": "In our tests on 54 crystals with direct gaps over 1.2 eV, it missed the refractive index measured below the gap by 3% on average, while Abbe numbers were about a quarter too high, and absorption near the edge was often only half the measured."}, "notes": ["The onsets share the error of HSE06's gap. In our tests on 150 semiconductors to which it gave 1 to 4 eV, HSE06 missed the measured gap by 0.3 eV on average, and was up to about 1 eV too narrow in ionic ones.", "Coordinates of k are in the reciprocal axes of the conventional cell.", "The remaining notes are on the crystal's structure and ground state.", "The gap in r²SCAN is typically 20 to 30% too narrow, by our tests."], "caution": "The crystal's structure or ground state is in some doubt; see the notes after the results.", "values": {"refractive_index_at_long_wavelengths": 2.27, "electronic_permittivity": 5.16, "refractive_index_at_589_nm": 2.39, "refractive_index_at_589_nm_by_polarisation": {"along a": 2.4, "along b": 2.38, "along c": 2.39}, "birefringence_at_long_wavelengths": 0.015, "birefringence_at_589_nm": 0.019, "abbe_number": null, "onset_of_direct_absorption_at_1_per_μm_eV": 2.88, "onset_above_band_gap_eV": 0.26, "onset_of_direct_absorption_at_10_per_μm_eV": 3.46, "direct_absorption_at_589_nm_per_μm": 0, "efficiency_of_an_ideal_solar_cell_0.5_μm_thick_by_direct_absorption_percent": 6.4}, "structure": {"cell": {"a": 12.145, "b": 6.192, "c": 5.508}, "sites": [["Ba", "8g", 0.1491, 0.267, 0.25], ["P", "4c", 0, 0.8329, 0.25], ["N", "4a", 0, 0, 0], ["N", "8g", 0.1165, 0.7049, 0.25]], "relaxed_in": "r²SCAN", "starting_structure": "a guess, made by putting other elements into another crystal's structure, and relaxing or resizing it with learned potentials"}, "ground_state": {"method": "r²SCAN", "program": "dft", "energy_above_hull_meV_per_atom": 99, "magnetic_order": "none"}, "notes_on_the_results": {"notes": ["Every transition is moved up by 0.72 eV, which makes the least direct gap 2.68 eV, as in HSE06. The band gap in HSE06 is 2.61 eV, and without phonons nothing is absorbed between the two.", "The transition across r²SCAN's least direct gap, at the zone-boundary point k = (1, 0, 0), is weak: its Kane energy 2|p|²/m is 0.15 eV, as a mean over polarisations (0.46 along a, 0.00 along b and 0.00 along c). That is summed over the 2 transitions within about 0.03 eV of the lowest. The first transition at that point whose mean Kane energy is 1 eV or more lies 0.22 eV higher.", "Some polarisation reaches 1 per μm at 2.73 eV, and at 2.96 eV all of them do, a spread of 0.24 eV. By axis, it is first reached at 2.73 eV along a, 2.94 eV along b and 2.96 eV along c.", "Up to 10 eV, the mean ε₂, smoothed by 0.1 eV, has 5 peaks, of which the lowest in energy and the most prominent are 3.0 at 3.7 eV, 5.8 at 6.0 eV, 6.1 at 7.3 eV and 5.5 at 8.5 eV.", "The mean index rises by 0.1144 from 656 to 486 nm, for an Abbe number of 12.1, which doesn't count, since the crystal absorbs at or near those wavelengths.", "Sunlight (AM1.5G) offers 4.9 mA/cm² above the band gap of 2.61 eV, of which a film 500 nm thick on a mirror, with no reflection at its front, absorbs 3.0 by direct transitions. With only the radiative loss of a perfect absorber with that gap, a film's efficiency would be 6.4%.", "The remaining notes are on the crystal's structure and ground state.", "The crystal lies 99 meV per atom above another structure of this formula, one built by analogy with a form of Sr₂CrN₃, in space group P-1."]}, "run_times": {"this_property": ["HSE06 single point with band energies (12 atoms, 48 k-points, bands at 4 k-points): 10 s on 16 vCPUs (AMD EPYC).", "r²SCAN single point with independent-particle optics (12 atoms, 96 k-points, 48-point k-mesh for the optics, 102 bands, k·p interpolation between the k-points): 40 s on 4 vCPUs (Intel Xeon).", "r²SCAN single point with independent-particle optics (12 atoms, 96 k-points, 1 k-point for the optics, 39 empty bands): 14 s on 4 vCPUs (Intel Xeon).", "Together these used 6.3 vCPU-minutes."]}}